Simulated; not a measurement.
{"formula": "Ti5Si3C", "space_group": "P6_3/mcm", "property": "electric field gradients and quadrupole couplings", "method": {"name": "r²SCAN", "program": "dft", "known_error": "In our tests on 74 crystals, 83 quadrupole couplings of various elements lay typically 10% from the measured ones, and within 25% four times in five, though small ones can be far off."}, "notes": ["The gradients are for atoms at rest. Vzz is the tensor's principal value of largest size. A coupling is the size of eQVzz/h, for the isotope's tabulated quadrupole moment Q (Stone, IAEA, INDC(NDS)-0833, 2021). A site's number counts its element's sites in the structure's order."], "caution": "Some of these results are doubtful; see the notes after them.", "structure": {"cell": {"a": 7.448, "c": 5.16}, "sites": [["Ti", "4d", "1/3", "2/3", 0], ["Ti", "6g", 0.2312, 0, 0.25], ["Si", "6g", 0.5932, 0, 0.25], ["C", "2b", 0, 0, 0]], "relaxed_in": "r²SCAN", "starting_structure": "a calculated one from the Materials Project"}, "values": {"sites": {"Ti1": {"Vzz_1e21_V_per_m2": -2.1, "asymmetry": 0.0, "Vzz_axis": "along c (towards a neighbouring Ti)", "isotope": "49Ti", "quadrupole_coupling_size_MHz": 12.5, "highest_NQR_line_MHz": 2.69}, "Ti2": {"Vzz_1e21_V_per_m2": -2.55, "asymmetry": 0.21, "Vzz_axis": "at right angles to c", "isotope": "49Ti", "quadrupole_coupling_size_MHz": 15.3, "highest_NQR_line_MHz": 3.25}, "Si": {"Vzz_1e21_V_per_m2": -4.06, "asymmetry": 0.93}, "C": {"Vzz_1e21_V_per_m2": 0.29, "asymmetry": 0.0}}}, "ground_state": {"method": "r²SCAN", "program": "dft", "energy_above_hull_meV_per_atom": 0, "magnetic_order": "none"}, "notes_on_the_results": {"notes": ["At Si and C, a coarser mesh of k-points may change the gradient by up to a quarter, or by 0.04 × 10²¹ V/m² where it is small.", "Where the asymmetry is near 1, Vzz's sign and axis say little."]}, "run_times": {"this_property": ["r²SCAN single point with electric field gradients (18 atoms, 1,053 k-points): 10 s on 16 vCPUs (AMD EPYC).", "r²SCAN single point with electric field gradients (18 atoms, 490 k-points): 14 s on 4 vCPUs (AMD EPYC).", "Together these used 3.6 vCPU-minutes."]}}